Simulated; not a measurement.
{"formula": "Ta4CoRh", "space_group": "P4/mcc", "property": "optical response and colour of a metal", "method": {"name": "r²SCAN", "program": "dft", "known_error": "In our tests on 21 metals, its reflectance near 633 nm missed the measured one by 4 percentage points in the median, but by 19 to 28 in copper, TiN and AuAl₂, and in an earlier test by 38 in VN."}, "notes": ["The spectrum is that of independent particles, without local fields or spin–orbit coupling. The free electrons' damping isn't calculated, but taken as 0.1 eV. The transitions between bands are smeared by 0.1 eV, and their lifetimes, which would smooth peaks and dips, are left out.", "A reflectance is a flat surface's at normal incidence, and the colour is that of its mirror reflection in daylight. They and ε are means over polarisations. The film is free-standing and has that mean ε, and the sunlight is AM1.5G. The sphere is far smaller than the wavelength, and a value for a range is a mean over photon energy.", "The lowest plasmon is taken as the first energy at which ε₁ rises through zero with an ε₂ under 2, or under 5 if that zero is sharp. The strongest peak of energy loss can lie far higher. Over 8 eV ε₁ often grazes zero, so the plasmon can be many eV wide, and another zero could have counted. Its energy hasn't been tested against measurement.", "The remaining notes are on the crystal's structure and ground state.", "r²SCAN puts the magnetic metals Cr, Fe and Co too low in energy beside many of their compounds, so one that has been made can seem unstable, most of all where that element is among its competing phases."], "values": {"unscreened_plasma_energy_of_free_electrons_eV": 3.05, "least_unscreened_plasma_energy_over_polarisations_eV": 2.9, "polarisation_of_plasmon_and_onset": "along c", "lowest_plasmon_eV": 17.94, "interband_onset_eV": null, "reflectance_percent": {"450 nm": 55, "550 nm": 58, "633 nm": 61, "650 nm": 62}, "permittivity_at_633_nm": {"ε1": -3.7, "ε2": 28}, "interband_ε2": {"0.5 eV": 102, "0.75 eV": 74, "1 eV": 50, "1.25 eV": 44, "1.5 eV": 43, "2 eV": 27, "3 eV": 19, "5 eV": 13}, "plasmonic_quality_−ε1/ε2_at_633_nm": 0.13, "colour_CIELAB": {"L*": 81, "a*": 1, "b*": 3, "C*": 3}, "sunlight_absorbed_by_an_opaque_piece_percent": 37, "daylight_through_a_10_nm_film_percent": 17, "width_of_hyperbolic_range_eV": 0.0, "absorption_of_a_small_sphere_in_water_um2_per_um3": {"400 to 700 nm": 11, "700 to 1350 nm": 3.3}, "mean_interband_ε2_from_800_to_2500_nm": 59}, "structure": {"cell": {"a": 6.181, "c": 5.069}, "sites": [["Ta", "8m", 0.151, 0.3324, 0], ["Co", "2a", 0, 0, 0.25], ["Rh", "2c", 0.5, 0.5, 0.25]], "relaxed_in": "r²SCAN", "starting_structure": "a calculated one from the Alexandria database"}, "ground_state": {"method": "r²SCAN", "program": "dft", "energy_above_hull_meV_per_atom": 55, "magnetic_order": "none"}, "notes_on_the_results": {"notes": ["The free electrons' plasma energy is 3.05 eV (2.9 across c and 3.3 along c). The plasmon is given for light polarised along c, where the crystal conducts best. That polarisation's ε₁ first rises through zero at 0.34 eV, but with an ε₂ of 94 that is too damped to count as a plasmon. The lowest zero that is sharp, or has little loss, is the plasmon at 17.94 eV.", "For light polarised along c, the ε₂ of the transitions between bands is already over 1 at 0.3 eV, the lowest energy that is looked at, so no onset is given. A clear window, in which it stays under 1 just above the plasmon, is looked for only where the plasmon lies under 5 eV.", "At 633 nm, depending on the polarisation, it reflects 60% across c and 64% along c, a contrast of 4 points.", "The absorption of a small sphere of it in water has no strong, clear peak between 0.5 and 5 eV, but rises to 42 μm² per μm³ by 5 eV. The sphere's plasmon needs ε₁ near −3.5 and a small ε₂.", "From 0.52 eV to 0.74 eV, ε₁ is negative for one polarisation and positive for another, and that is the widest of several such stretches. But to count as hyperbolic it has to be larger in size than ε₂ in both, and no such range is 0.05 eV wide. Within that stretch it comes nearest at 0.60 eV, where ε is −2.5 + 92i across c and 15 + 96i along c."]}, "run_times": {"this_property": ["r²SCAN single point with independent-particle optics (12 atoms, 300 k-points, 150-point k-mesh for the optics, 207 bands, k·p interpolation between the k-points): 2.7 min on 4 vCPUs (Intel Xeon)."]}}